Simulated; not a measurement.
{"material": "amorphous Ga₅₃In₂₅Al₁₂Zn₁₀ oxide", "family": "amorphous oxide semiconductors", "design": {"base": "Ga", "second": "Zn", "second_percent": 10, "third": "Al", "third_percent": 12, "fourth": "In", "fourth_percent": 25}, "nominal_atomic_percent": {"Al": 4.9, "Ga": 21.63, "In": 10.2, "O": 59.18, "Zn": 4.08}, "method": "One cell of this glass, which learned potentials quenched from the melt and DFT then relaxed. One cell's values scatter about the glass's. Springs kept the hot anions from pairing. So fast a quench leaves more disorder than a real glass has, and the composition may really crystallise or unmix. VASP then calculated the cells in r²SCAN+rVV10 at one k-point, without spin. A cell counts as relaxed if no force is over 0.15 eV/Å. A learned potential proposes how the ions follow a strain or a field, and directions in which it slides are pinned. That can leave one cell's modulus a fifth too high. The moduli are Voigt's averages, an upper bound. Neighbours are counted within 1.32 times the cation's usual distance to its three nearest anions, and their means are over the cations. The mean bond length averages each kind of bond's median. The formation energy is from the elements' crystals and molecules, whose runs had their own cutoff and k-meshes, with no correction. The electrons' responses are plain r²SCAN's. The spectrum is of independent electrons on a finer mesh, with the empty bands raised by HSE06's shift. Tauc's line is fitted where α is 30,000 to 200,000 per cm, and no gap is given where it ends well below the cells' lowest transitions. The index is at 633 nm, from ε∞ in a finite field, with that spectrum's dispersion.", "check_against_measurements": {"summary": "Against measurements on dense films and bulk glasses of oxides and oxynitrides, this method's mean error, and its root-mean-square error in a change, were: density 1% low and 5% (45 cases); Young's modulus 18% low and 21% (29 cases); index 1% high and 3% (34 cases); dielectric constant κ 3% low and 37% (76 cases); Tauc gap 13% low and 23% (31 cases, and 1 with no value). Over amorphous materials of all sorts, they were 1% high and 2% for 50 bond lengths, and 1% high and 13% for 53 coordination numbers. No formation energy or thermal conductivity was compared.", "properties": {"density": {"bar": "met", "least_change_taken_as_resolved": "12%"}, "Young's modulus": {"bar": "missed, with an error in a change of 21% (23% among films), against a bar of 11% and 64% for predicting no change", "least_change_taken_as_resolved": "26%"}, "refractive index": {"bar": "missed, with an error in a change of 4.1% among films, against a bar of 3.5% and 19% for predicting no change", "least_change_taken_as_resolved": "7%"}, "dielectric constant κ": {"bar": "missed, with an error in a change of 37% (45% among films), against a bar of 15% and 90% for predicting no change", "least_change_taken_as_resolved": "57%"}, "mean bond length": {"bar": "missed, with an error in a change of 2.7% among films, against a bar of 2% and 22% for predicting no change", "least_change_taken_as_resolved": "4%"}, "mean coordination number": {"bar": "missed, with an error in a change of 13% (15% among films), against a bar of 10% and 69% for predicting no change", "least_change_taken_as_resolved": "17%"}}}, "atoms_in_the_cell": {"Al": 5, "Ga": 21, "In": 10, "O": 58, "Zn": 4}, "density_g_per_cm3": 5.56, "youngs_modulus_gpa": 111.526, "mean_coordination": 4.725, "mean_bond_length_angstrom": 1.969, "formation_energy_ev_per_atom": -2.057, "static_dielectric_constant": 12.544, "refractive_index": 1.942, "bulk_modulus_gpa": 102.854, "shear_modulus_gpa": 42.268, "electronic_dielectric_constant": 3.639, "hse06_gap_between_levels_at_gamma_ev": 3.209, "failures": [], "structure_from_the_learned_potential": {"cubic_cell_side_angstrom": 10.578, "positions_angstrom": {"Al": [[9.87, 3.582, 2.133], [3.58, 2.62, 9.191], [4.409, 8.992, 3.797], [8.189, 2.508, 8.804], [9.847, 8.349, 8.76]], "Ga": [[6.915, 8.229, 8.431], [7.554, 9.067, 4.016], [3.993, 0.726, 6.212], [6.867, 8.997, 1.193], [6.367, 1.385, 4.498], [7.702, 4.015, 5.734], [0.879, 3.007, 10.03], [6.871, 3.081, 1.341], [7.615, 5.666, 3.108], [3.859, 8.977, 8.304], [4.832, 3.582, 6.728], [1.47, 10.226, 3.312], [1.684, 6.76, 8.885], [8.739, 7.276, 5.823], [1.43, 5.582, 1.221], [0.745, 1.409, 5.815], [1.761, 3.868, 7.205], [9.846, 8.126, 2.552], [4.682, 6.002, 2.071], [3.65, 3.487, 1.236], [1.987, 7.099, 3.614]], "In": [[5.469, 6.638, 5.802], [5.668, 5.47, 9.577], [9.924, 0.244, 0.843], [5.884, 0.731, 9.363], [2.287, 3.346, 4.198], [1.264, 0.101, 8.759], [2.111, 8.009, 6.263], [4.541, 0.841, 1.888], [3.391, 8.436, 0.776], [9.41, 5.074, 8.483]], "O": [[10.533, 0.381, 7.049], [2.522, 1.504, 5.35], [0.218, 4.279, 0.787], [1.949, 2.393, 8.363], [0.59, 6.726, 2.464], [8.012, 3.722, 7.495], [8.48, 5.436, 4.725], [2.083, 6.863, 0.084], [5.489, 10.05, 0.532], [5.981, 4.689, 5.865], [4.615, 3.978, 8.525], [9.809, 3.066, 9.186], [5.858, 5.937, 3.452], [7.659, 0.962, 8.163], [2.882, 9.951, 7.038], [9.366, 1.911, 1.928], [2.965, 5.05, 2.251], [4.908, 10.532, 4.647], [3.237, 9.972, 2.566], [2.923, 9.622, 9.763], [0.86, 8.225, 7.977], [3.594, 7.534, 2.721], [0.496, 3.286, 5.999], [7.679, 5.095, 9.87], [4.34, 1.393, 8.082], [4.066, 7.961, 5.237], [8.417, 9.644, 2.059], [6.25, 1.776, 2.604], [1.631, 8.78, 4.4], [0.326, 0.876, 4.073], [8.356, 7.023, 2.081], [7.177, 2.272, 10.291], [9.929, 6.821, 9.623], [1.111, 5.088, 8.383], [10.04, 9.828, 9.632], [6.03, 8.845, 2.926], [9.311, 8.323, 4.341], [3.292, 7.225, 7.962], [7.865, 2.608, 4.629], [5.374, 4.31, 1.102], [5.604, 9.476, 8.221], [7.051, 7.894, 5.422], [5.319, 2.075, 5.841], [1.02, 1.249, 0.005], [3.181, 4.112, 6.039], [6.136, 6.682, 7.886], [9.801, 6.142, 6.715], [1.63, 6.187, 5.143], [7.513, 8.257, 10.188], [8.167, 4.202, 2.104], [0.5, 9.433, 1.946], [2.608, 3.792, 10.341], [0.38, 3.971, 3.462], [7.807, 0.106, 4.884], [4.975, 6.934, 0.459], [3.274, 2.389, 2.65], [8.555, 8.57, 7.518], [4.348, 1.946, 0.102]], "Zn": [[10.528, 5.09, 5.082], [8.601, 10.558, 6.836], [8.409, 6.55, 0.243], [9.039, 1.299, 3.749]]}}, "structure_relaxed_by_dft": {"cubic_cell_side_angstrom": 10.554, "positions_angstrom": {"Al": [[9.849, 3.585, 2.126], [3.575, 2.621, 9.178], [4.388, 8.958, 3.787], [8.174, 2.471, 8.777], [9.821, 8.338, 8.756]], "Ga": [[6.901, 8.22, 8.396], [7.524, 9.044, 4.012], [3.986, 0.725, 6.189], [6.845, 8.923, 1.188], [6.361, 1.383, 4.485], [7.695, 4.007, 5.726], [0.878, 2.997, 10.011], [6.884, 3.073, 1.335], [7.583, 5.667, 3.114], [3.846, 8.945, 8.267], [4.83, 3.565, 6.734], [1.47, 10.215, 3.294], [1.667, 6.748, 8.882], [8.719, 7.26, 5.826], [1.429, 5.568, 1.21], [0.739, 1.418, 5.791], [1.755, 3.864, 7.191], [9.816, 8.128, 2.55], [4.674, 5.995, 2.076], [3.661, 3.476, 1.241], [1.973, 7.074, 3.592]], "In": [[5.426, 6.616, 5.792], [5.664, 5.471, 9.564], [9.893, 0.256, 0.838], [5.86, 0.72, 9.348], [2.308, 3.378, 4.177], [1.267, 0.11, 8.736], [2.076, 7.986, 6.242], [4.546, 0.83, 1.901], [3.421, 8.45, 0.769], [9.397, 5.044, 8.481]], "O": [[10.511, 0.386, 7.034], [2.518, 1.514, 5.315], [0.196, 4.282, 0.766], [1.95, 2.379, 8.351], [0.559, 6.708, 2.446], [7.999, 3.692, 7.484], [8.471, 5.442, 4.721], [2.126, 6.856, 0.098], [5.457, 9.996, 0.531], [5.98, 4.684, 5.879], [4.604, 3.981, 8.529], [9.789, 3.021, 9.161], [5.822, 5.902, 3.483], [7.63, 0.931, 8.139], [2.862, 9.932, 7.008], [9.314, 1.927, 1.898], [2.955, 5.031, 2.274], [4.902, 10.498, 4.622], [3.233, 9.942, 2.557], [2.905, 9.598, 9.723], [0.854, 8.221, 7.965], [3.585, 7.516, 2.709], [0.468, 3.289, 6.0], [7.677, 5.087, 9.845], [4.334, 1.411, 8.052], [4.031, 7.945, 5.225], [8.385, 9.641, 2.058], [6.252, 1.775, 2.592], [1.604, 8.756, 4.38], [0.309, 0.874, 4.051], [8.287, 7.047, 2.077], [7.167, 2.248, 10.265], [9.943, 6.808, 9.619], [1.1, 5.06, 8.396], [10.009, 9.828, 9.604], [6.0, 8.799, 2.918], [9.289, 8.305, 4.341], [3.277, 7.188, 7.93], [7.856, 2.616, 4.598], [5.378, 4.314, 1.102], [5.587, 9.469, 8.182], [7.016, 7.868, 5.42], [5.309, 2.075, 5.813], [1.038, 1.242, 0.032], [3.184, 4.116, 6.029], [6.106, 6.67, 7.873], [9.786, 6.118, 6.724], [1.629, 6.156, 5.128], [7.534, 8.242, 10.143], [8.158, 4.225, 2.095], [0.5, 9.416, 1.921], [2.607, 3.794, 10.332], [0.396, 3.952, 3.443], [7.79, 0.106, 4.882], [5.016, 6.952, 0.478], [3.282, 2.372, 2.653], [8.551, 8.542, 7.493], [4.343, 1.93, 0.101]], "Zn": [[10.496, 5.075, 5.069], [8.589, 10.533, 6.803], [8.423, 6.52, 0.259], [9.008, 1.295, 3.723]]}}, "run_times": ["melt and quench on the learned potential PET-MAD-S 1.6 (with VASP's single points, to correct its pressure), 6 runs (98 atoms): 2,013 to 3,335 s each on 16 vCPUs (Intel Xeon).", "r²SCAN+rVV10 relaxation in VASP, 6 runs (98 atoms): 1,752 to 6,381 s each on 16 vCPUs (AMD EPYC, Intel Xeon).", "r²SCAN response to a field in VASP, 4 runs (98 atoms): 1,890 to 4,122 s each on 16 vCPUs (AMD EPYC, Intel Xeon).", "r²SCAN+rVV10 force constants in VASP, 4 runs (98 atoms): 1,407 to 2,267 s each on 16 vCPUs (AMD EPYC, Intel Xeon).", "r²SCAN+rVV10 elastic constants in VASP, 6 runs (98 atoms): 1,969 to 4,345 s each on 16 vCPUs (AMD EPYC, Intel Xeon).", "HSE06 levels in VASP, 4 runs (98 atoms): 198 to 1,166 s each on 16 vCPUs (AMD EPYC, Intel Xeon).", "r²SCAN optical spectrum in VASP, 4 runs (98 atoms): 1,939 to 3,809 s each on 16 vCPUs (AMD EPYC, Intel Xeon)."]}